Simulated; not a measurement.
{"formula": "Zr6GeAs3P2", "space_group": "C2/m", "property": "Bader charges", "method": {"name": "r²SCAN, with Bader's analysis of the density", "program": "our DFT code", "known_error": "In our tests on over 100 crystals, our DFT code's and VASP's mean charges of an element differed by 0.01 e in the median, and by about 0.3 e at most, in perchlorates, where our DFT code's match a calculation with all the electrons."}, "notes": ["A Bader charge is not an oxidation state: in a salt it's usually smaller, and in an alloy it also counts how the atoms share the space.", "Our own script averages the atoms' charges, and gives any maximum of the density on a bond between two like atoms of a non-metal or metalloid to those atoms.", "Electrons between the atoms, as in an electride, count as an atom's unless the density has a maximum there."], "structure": {"cell": {"a": 16.72, "b": 3.81, "c": 7.667, "beta": 103.9}, "sites": [["Zr", "4i", 0.1685, 0, 0.1011], ["Zr", "4i", 0.1727, 0, 0.5698], ["Zr", "4i", 0.4937, 0, 0.7478], ["Ge", "2a", 0, 0, 0], ["As", "2c", 0, 0, 0.5], ["As", "4i", 0.3358, 0, 0.1674], ["P", "4i", 0.3329, 0, 0.6668]], "relaxed_in": "r²SCAN", "starting_structure": "a calculated one from the Alexandria database"}, "values": {"mean_charges_e": {"Zr": 1.68, "Ge": -1.62, "As": -1.57, "P": -1.88}, "mean_basin_volumes_Å3": {"Zr": 14.2, "Ge": 25.3, "As": 26.3, "P": 23.7}}, "ground_state": {"method": "r²SCAN", "program": "our DFT code", "energy_above_hull_meV_per_atom": 62, "magnetic_order": "none"}, "run_times": {"this_property": ["Our DFT code, r²SCAN single point with Bader charges (12 atoms, 450 k-points): 45 s on 16 vCPUs (Intel Xeon)."]}}